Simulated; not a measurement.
{"formula": "Ag3CuF6", "space_group": "P-1", "property": "electric field gradients and quadrupole couplings", "method": {"name": "r²SCAN+U (U = 3 eV on Cu)", "program": "dft", "known_error": "In our tests on 74 crystals, none a known magnet or with a U, 83 quadrupole couplings lay typically 10% from the measured ones, but small ones can be far off, and in four salts with nearly degenerate d orbitals Fe's Mössbauer splittings were mostly 1.6 to 3 times too large."}, "notes": ["The gradients are for atoms at rest. Vzz is the tensor's principal value of largest size. A coupling is the size of eQVzz/h, for the isotope's tabulated quadrupole moment Q (Stone, IAEA, INDC(NDS)-0833, 2021). A site's number counts its element's sites in the structure's order.", "The gradients are those of the magnetic state, whose order, uneven filling of the orbitals or slight distortion can give a site a gradient or an asymmetry that the structure's symmetry forbids. Where it makes a site's atoms differ, the largest is given. An NQR line leaves out the hyperfine field of that order, which would split it.", "The remaining notes are on the crystal's structure and ground state.", "r²SCAN+U can choose the wrong magnetic order, or give one to a crystal that really has none.", "Where Cu is beyond divalent, the gap and the moments can be false: r²SCAN with a U gave both to LaCuO₃, whose films are paramagnetic metals (Wang et al., arXiv:2504.07369, 2025).", "With a U, an order of the d orbitals can distort a crystal far more than it really does."], "caution": "Some of these results are doubtful; see the notes after them.", "values": {"sites": {"Ag1": {"Vzz_1e21_V_per_m2": 6.06, "asymmetry": 0.39}, "Ag2": {"Vzz_1e21_V_per_m2": 2.67, "asymmetry": 0.89}, "Ag3": {"Vzz_1e21_V_per_m2": -2.97, "asymmetry": 0.36}, "Cu1": {"Vzz_1e21_V_per_m2": 20.0, "asymmetry": 1.0, "isotope": "63Cu", "quadrupole_coupling_size_MHz": 106, "highest_NQR_line_MHz": 61.3}, "Cu2": {"Vzz_1e21_V_per_m2": -21.6, "asymmetry": 0.47, "Vzz_axis": "at 90° to its shortest bond (to F)", "isotope": "63Cu", "quadrupole_coupling_size_MHz": 115, "highest_NQR_line_MHz": 59.6}, "F1": {"Vzz_1e21_V_per_m2": 9.54, "asymmetry": 0.47}, "F2": {"Vzz_1e21_V_per_m2": 9.51, "asymmetry": 0.18}, "F3": {"Vzz_1e21_V_per_m2": -7.62, "asymmetry": 0.95}, "F4": {"Vzz_1e21_V_per_m2": 12.8, "asymmetry": 0.06}, "F5": {"Vzz_1e21_V_per_m2": -7.97, "asymmetry": 0.81}, "F6": {"Vzz_1e21_V_per_m2": 8.59, "asymmetry": 0.35}}}, "structure": {"cell": {"a": 5.864, "b": 6.752, "c": 6.937, "alpha": 91.83, "beta": 90.34, "gamma": 104.37}, "sites": [["Ag", "2i", 0.0306, 0.7698, 0.4301], ["Ag", "2i", 0.2525, 0.4897, 0.0526], ["Ag", "2i", 0.4661, 0.9561, 0.7545], ["Cu", "1a", 0, 0, 0], ["Cu", "1h", 0.5, 0.5, 0.5], ["F", "2i", 0.0452, 0.9396, 0.7388], ["F", "2i", 0.1745, 0.7767, 0.0977], ["F", "2i", 0.205, 0.4789, 0.3563], ["F", "2i", 0.3038, 0.5355, 0.7579], ["F", "2i", 0.3206, 0.193, 0.0077], ["F", "2i", 0.4219, 0.2116, 0.5236]], "relaxed_in": "r²SCAN+U (U = 3 eV on Cu)", "starting_structure": "a calculated one from the Alexandria database"}, "ground_state": {"method": "r²SCAN+U", "program": "dft", "energy_above_hull_meV_per_atom": 23, "magnetic_order": "antiferromagnetic"}, "notes_on_the_results": {"notes": ["By Löwdin's projections, Cu1's d orbitals hold 9.15 electrons, and dxy + dx²−y² − (dxz + dyz)/2 − dz² is +0.64, with z along the axis of Vzz; Cu2's d orbitals hold 9.13 electrons, and dxy + dx²−y² − (dxz + dyz)/2 − dz² is −0.68, with z along the axis of Vzz. These counts move charge from anions to cations, so they compare only between sites with like neighbours, and to about 0.03 electron. A positive imbalance makes Vzz more positive, but uneven p orbitals, which aren't counted, often outweigh it.", "Where the asymmetry is near 1, Vzz's sign and axis say little.", "The remaining notes are on the crystal's structure and ground state.", "The crystal's relaxation began in space group R-3 with 20 atoms in the primitive cell, and didn't keep that symmetry.", "Another structure of this formula, one from OQMD in space group P2_1/c, lies 11 meV per atom below the crystal.", "The electrons with a U may settle in several states, and this is the lowest that a search found in this cell.", "The crystal has moments on Ag, which has no U, and in our tests on such compounds the gap in r²SCAN+U was typically a third of HSE06's."]}, "run_times": {"this_property": ["r²SCAN+U single point with electric field gradients (40 atoms, 80 k-points, spin-polarised): 88 s on 16 vCPUs (AMD EPYC).", "r²SCAN+U single point (40 atoms, 80 k-points, spin-polarised): 2.3 min on 16 vCPUs (AMD EPYC).", "Together these used 60 vCPU-minutes."]}}